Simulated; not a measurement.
{"formula": "YAuGeTe3", "space_group": "P2_1/m", "property": "electric field gradients and quadrupole couplings", "method": {"name": "r²SCAN+rVV10", "program": "dft", "known_error": "These runs use's own PAW data, which differ from the ground state's."}, "notes": ["The gradients are for atoms at rest. Vzz is the tensor's principal value of largest size. A coupling is the size of eQVzz/h, for the isotope's tabulated quadrupole moment Q (Stone, IAEA, INDC(NDS)-0833, 2021). A site's number counts its element's sites in the structure's order.", "Spin–orbit coupling is left out, which can move the gradients at and beside Au and Te. In our tests it moved some heavy elements' by next to nothing, and Bi's in Bi₂Se₃ by over half.", "The remaining notes are on the crystal's structure and ground state.", "Without spin–orbit coupling, a narrow gap in r²SCAN+rVV10 of a compound of Sb, Te, Hg or Tl can be too wide as well as too narrow.", "With spin–orbit coupling a gap in r²SCAN+rVV10 is usually too narrow, so it needn't be nearer the real one than the gap without."], "caution": "Some of these results are doubtful; see the notes after them.", "structure": {"cell": {"a": 8.353, "b": 4.267, "c": 10.179, "beta": 105.97}, "sites": [["Y", "2e", 0.231, 0.25, 0.178], ["Au", "2e", 0.628, 0.25, 0.5966], ["Ge", "2e", 0.8696, 0.25, 0.3054], ["Te", "2e", 0.0648, 0.25, 0.864], ["Te", "2e", 0.1976, 0.25, 0.4802], ["Te", "2e", 0.5215, 0.25, 0.8255]], "relaxed_in": "r²SCAN+rVV10", "starting_structure": "a calculated one from the Open Quantum Materials Database"}, "values": {"sites": {"Y": {"Vzz_1e21_V_per_m2": 2.14, "asymmetry": 0.95}, "Au": {"Vzz_1e21_V_per_m2": 29.1, "asymmetry": 0.51, "Vzz_axis": "at 77° to its shortest bond (to Te)", "isotope": "197Au", "quadrupole_coupling_size_MHz": 385, "highest_NQR_line_MHz": 201}, "Ge": {"Vzz_1e21_V_per_m2": -3.92, "asymmetry": 0.02, "isotope": "73Ge", "quadrupole_coupling_size_MHz": 18.6, "highest_NQR_line_MHz": 3.1}, "Te1": {"Vzz_1e21_V_per_m2": -24.9, "asymmetry": 0.45}, "Te2": {"Vzz_1e21_V_per_m2": 19.0, "asymmetry": 0.46}, "Te3": {"Vzz_1e21_V_per_m2": 47.2, "asymmetry": 0.12}}}, "ground_state": {"method": "r²SCAN+rVV10", "program": "dft", "energy_above_hull_meV_per_atom": 113, "magnetic_order": "none"}, "notes_on_the_results": {"notes": ["By Löwdin's projections in the DFT code, Au's d orbitals hold 9.74 electrons, and dxy + dx²−y² − (dxz + dyz)/2 − dz² is −0.03, with z along the axis of Vzz. These counts move charge from anions to cations, so they compare only between sites with like neighbours, and to about 0.03 electron. A positive imbalance makes Vzz more positive, but uneven p orbitals, which aren't counted, often outweigh it.", "The gradient at Au is less sure than the known error says. Those of linear gold(I) were 11 to 38% too small, and those of square-planar gold(III) up to 1.9 mm/s off, most of all where the measured one is near zero.", "Where the asymmetry is near 1, Vzz's sign and axis say little."]}, "run_times": {"this_property": ["r²SCAN+rVV10 single point with electric field gradients (12 atoms, 120 k-points): 62 s on 4 vCPUs (Intel Xeon).", "r²SCAN+rVV10 single point (12 atoms, 120 k-points): 16 s on 16 vCPUs (AMD EPYC).", "Together these used 8.4 vCPU-minutes."]}}